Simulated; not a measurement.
{"formula": "Mn2InCr3Se8", "space_group": "R-3m", "property": "lattice thermal conductivity", "of": {"temperature_K": 600}, "method": {"name": "the phonons' Boltzmann equation with three-phonon, four-phonon and isotope scattering but none by spins, and wave-like tunnelling between branches, on forces from r²SCAN", "program": "The DFT code, phono3py 4.13 and FourPhonon 1.3, with our own scripts for the force constants", "known_error": "In our test of r²SCAN near 300 K on 44 crystals that are bonded in three dimensions, it lay typically 13% above single crystals' measured values and 50% above polycrystals', and one in ten was off by a factor of 2. None of those was a metal or a magnet, or held hydrogen."}, "notes": ["The crystal is taken as perfectly ordered, and any mixing of its elements on one kind of site, as in a solid solution, would usually lower the conductivity, and greatly if their masses differ widely.", "The conductivity is a mean over directions, for the perfect lattice as it is at 0 K, whether or not that survives to this temperature.", "The force constants were fitted to the forces in 86 randomly displaced supercells, with Born charges found by perturbation theory with PBEsol+U, on the crystal as relaxed in that, with a U of 2.8 eV on Cr and 3.9 eV on Mn.", "The forces are those of the ferromagnetic state that was calculated, at 0 K. Heat that the spins carry is left out, and so is their scattering of phonons. That scattering would lower the lattice's part, above all where the spins are disordered. In our test at 300 K, MnF₂, MnO and MnTe, and NiO and Fe₂O₃ with a U, came out at 0.7 to 1.4 times their measured conductivities, but Cr₂O₃ at 3.4 times.", "The strongest bonds set the cubic forces' share, which says little of a loosely held atom.", "The carriers' medians are weighted by the heat that each mode carries, and that of the free path needn't be the product of the other two. These medians follow whichever modes still carry the heat, so more scattering can raise them.", "Branches are counted from the lowest at each wavevector.", "The phonons' mesh has 729 wavevectors, and a listed mode's share of the heat is that of all its equivalent wavevectors together. The modes nearest Γ also stand for the longer waves that the mesh misses, so their shares, and those of the lowest frequencies, depend on the mesh.", "Tunnelling between branches is in the conductivity, and is left out of the shares of the heat and of the medians.", "An element's sites are numbered in the order in which the structure lists them.", "The heat capacity and the diffusivity too are the vibrations' alone.", "Wavevectors q are in the reciprocal axes of the conventional cell.", "The remaining notes are on the crystal's structure and ground state.", "r²SCAN can choose the wrong magnetic order, or give one to a crystal that really has none."], "caution": "The crystal's structure or ground state is in some doubt; see the notes after the results.", "values": {"conductivity_W_per_m_K": 3.2, "conductivity_by_axis_W_per_m_K": {"a": 3.2, "b": 3.2, "c": 3.2}, "isotopically_pure_conductivity_W_per_m_K": 3.2, "conductivity_in_100_nm_grains_W_per_m_K": 2.0, "frequency_below_which_heat_is_carried_in_100_nm_grains_cm-1": {"50%": 49, "90%": 126}, "percent_of_heat_by_the_lowest_three_branches_in_100_nm_grains": 65, "lattice_thermal_diffusivity_mm2_per_s": 1.8, "isochoric_heat_capacity_MJ_per_m3_K": 1.81, "heat_carriers": {"median_free_path_nm": 49, "median_speed_km_per_s": 2.2, "median_lifetime_ps": 19, "percent_of_heat_capacity_that_carries_half_the_heat": 0.62}, "frequency_below_which_heat_is_carried_cm-1": {"50%": 37, "90%": 105}, "percent_of_heat_by_frequency_cm-1": {"0 to 20": 14, "20 to 40": 41, "40 to 60": 21, "60 to 80": 7, "80 to 100": 6, "100 to 120": 4, "120 to 140": 2, "over 140": 5}, "percent_of_heat_by_branch": {"1": 22, "2": 32, "3": 24, "4": 3, "5": 2, "6": 1, "7 to 42": 16}, "modes_that_carry_the_most_heat": [{"branch": 3, "at": "q = (1/9, 0, 0)", "equivalent_wavevectors": 6, "frequency_cm-1": 25, "speed_km_per_s": 4.5, "lifetime_ps": 60, "percent_of_heat": 7.3}, {"branch": 2, "at": "q = (1/9, 0, 0)", "equivalent_wavevectors": 6, "frequency_cm-1": 13, "speed_km_per_s": 2.4, "lifetime_ps": 120, "percent_of_heat": 4.4}, {"branch": 2, "at": "q = (1/9, 0, 1/3)", "equivalent_wavevectors": 6, "frequency_cm-1": 20, "speed_km_per_s": 2.5, "lifetime_ps": 92, "percent_of_heat": 3.3}, {"branch": 1, "at": "q = (0, 1/9, 1/3)", "equivalent_wavevectors": 6, "frequency_cm-1": 20, "speed_km_per_s": 2.5, "lifetime_ps": 86, "percent_of_heat": 3.0}, {"branch": 1, "at": "q = (1/9, 0, 0)", "equivalent_wavevectors": 6, "frequency_cm-1": 12, "speed_km_per_s": 2.2, "lifetime_ps": 95, "percent_of_heat": 2.8}, {"branch": 3, "at": "q = (1/9, 0, 1/3)", "equivalent_wavevectors": 6, "frequency_cm-1": 37, "speed_km_per_s": 4.4, "lifetime_ps": 25, "percent_of_heat": 2.7}, {"branch": 3, "at": "q = (0, 1/9, 1/3)", "equivalent_wavevectors": 6, "frequency_cm-1": 35, "speed_km_per_s": 4.2, "lifetime_ps": 23, "percent_of_heat": 2.4}, {"branch": 2, "at": "q = (0, 1/9, 1/3)", "equivalent_wavevectors": 6, "frequency_cm-1": 20, "speed_km_per_s": 2.4, "lifetime_ps": 71, "percent_of_heat": 2.4}], "heat_capacity_weighted_anharmonic_linewidth_percent_of_frequency": 2.1, "cubic_forces_at_classical_thermal_displacements_percent_of_harmonic": 27, "four_phonon_percent_of_heat_carrying_phonons_scattering": 11, "tunnelling_percent_of_conductivity": 6}, "structure": {"cell": {"a": 7.613, "c": 18.903}, "sites": [["Mn", "6c", 0, 0, 0.3738], ["In", "3a", 0, 0, 0], ["Cr", "9d", 0.5, 0, 0.5], ["Se", "6c", 0, 0, 0.239], ["Se", "18h", 0.1578, 0.8422, 0.0922]], "relaxed_in": "r²SCAN", "starting_structure": "a calculated one, made by putting other elements into a structure from the Materials Project or the Crystallography Open Database and relaxing it with the learned potential PET-OMat"}, "ground_state": {"method": "r²SCAN", "program": "dft", "energy_above_hull_meV_per_atom": 19, "magnetic_order": "ferromagnetic"}, "notes_on_the_results": {"notes": ["The conductivity would be 13% higher without four-phonon scattering, and unchanged in the relaxation-time approximation.", "Our own correction for the longest sound waves, which phono3py's mesh samples poorly, gives 13% of the conductivity.", "The grains' walls are taken to scatter every phonon. The conductivity in grains includes 0.20 W/(m K) of tunnelling, which was calculated again with the walls' scattering added to the modes' widths.", "Tunnelling isn't calculated again for the mean values without four-phonon scattering and with one isotope of each element, but is held at 0.20 W/(m K).", "By the fitted force constants, the lowest optical mode at Γ is 67 cm⁻¹, with 47% of its kinetic energy on In, 43% on Se (27% on Se2 and 16% on Se1) and 11% on Cr; and the lowest mode of the waves that double the cell, at q = (1/2, 0, 1/2), is 42 cm⁻¹, moving the atoms mostly perpendicular to c, with 50% of its kinetic energy on Se (45% on Se2) and 36% on In. A mode can be low because its atoms are heavy, so these shares needn't show which atom is held most loosely.", "A separate calculation of its harmonic spectrum, by frozen waves, found no imaginary mode at its own wavevectors.", "The remaining notes are on the crystal's structure and ground state.", "The gap depends on the magnetic order: on the k-points of the final runs in r²SCAN, an order with opposed spins at +2.7 meV per Mn or Cr atom has a gap about 0.5 eV wider than the given order's.", "Without a U, the gap in r²SCAN of a compound with moments on an open d shell can be several times too narrow."]}, "run_times": {"this_property": ["Drawing of randomly displaced supercells: 1 s on 4 vCPUs (AMD EPYC).", "r²SCAN single point, 90 runs (spin-polarised): from 66 s (42 atoms, 24 k-points) to 3.5 min (70 atoms, 40 k-points) on 16 vCPUs, summing to 2.7 h.", "PBEsol+U single point, 14 runs (14 atoms, spin-polarised): from 5 s (16 k-points, light settings) to 23 s (3×3×3 k-mesh) on 4 vCPUs, summing to 2.8 min.", "PBEsol+U search for the lowest filling of the orbitals, 2 runs (14 atoms, 2×2×2 k-mesh, spin-polarised, light settings): 13 s each on 4 vCPUs.", "PBEsol+U relaxation (14 atoms, 4×4×4 k-mesh, spin-polarised, 5 steps): 24 s on 4 vCPUs (Intel Xeon 6975P-C).", "PBEsol+U single point with band energies, 3 runs (14 atoms, 5×5×5 k-mesh, spin-polarised): from 25 s (bands at 33 k-points) to 60 s (bands at 61 k-points) on 4 vCPUs, summing to 2.1 min.", "PBEsol+U DFPT permittivity and Born charges with their ground state (14 atoms, 5×5×5 k-mesh, 7×7×7 k-mesh for the density and further k-points of its own for the field's response, spin-polarised): 2.2 min on 32 vCPUs (AMD EPYC).", "phono3py and FourPhonon, phonon Boltzmann transport with three-phonon scattering and randomly sampled four-phonon processes, after a fit of force constants to given forces (14 atoms, 729 three-phonon q-points): 12 min on 16 vCPUs (AMD EPYC).", "Together these used 47 vCPU-hours."]}}